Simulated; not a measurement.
{"formula": "MoGe2", "space_group": "Pnma", "property": "dilute substitutional solute", "of": {"solute": "Ga"}, "method": {"name": "r²SCAN supercell, relaxed in a fixed cell and corrected for its strain", "program": "dft", "known_error": "In pure non-magnetic metals, plain r²SCAN missed 22 measured heats of solution by 0.13 eV on average and up to 0.5, 32 changes of volume by 0.6 Å³ and up to 3.8, with transition metals' the worst, and 18 bindings with a vacancy by 0.07 eV and up to 0.2, and all three heats at saturation were 0.3 to 0.7 eV too high; no compound was checked."}, "notes": ["One atom of Ga took the place of one of Ge or Mo in a supercell of 48 atoms that repeats every 9.4 Å, and the atoms were relaxed in the fixed cell. Each of three unlike sites was calculated.", "An element's sites are numbered in the order in which the structure lists them."], "values": {"replaces": "Ge", "site": ["Ge", "4c", 0.1352, 0.25, 0.4597], "heat_of_solution_from_its_element_eV": -0.02, "chemical_potential_of_the_replaced_atom_for_that_heat_from_its_element_eV": -0.14, "heat_of_solution_at_saturation_eV": 0.18, "change_of_volume_Å3_per_solute_atom": 0.0}, "structure": {"cell": {"a": 6.349, "b": 3.462, "c": 8.575}, "sites": [["Mo", "4c", 0.2498, 0.25, 0.1711], ["Ge", "4c", 0.0632, 0.25, 0.8685], ["Ge", "4c", 0.1352, 0.25, 0.4597]], "relaxed_in": "r²SCAN", "starting_structure": "a measured one from the Crystallography Open Database"}, "ground_state": {"method": "r²SCAN", "program": "dft", "energy_above_hull_meV_per_atom": 0, "magnetic_order": "none"}, "notes_on_the_results": {"notes": ["Its heat of solution on Ge2 is −0.02 eV, counted from α-Ga (space group Cmce). That is for the growth of the host that favours the solute most, with a chemical potential, counted from the element at 0 K, of −0.14 eV for Ge, in equilibrium with solid Mo₃Ge from the Materials Project. The heat would be 0.01 eV on Ge1 and 2.89 eV on Mo, in the growth that favours each. So those differences needn't be site preferences. The Ga prefers the site of Ge2 to that of Mo by 3.18 eV where the host is grown poorest in Ge, and the site of Ge2 to that of Mo by 2.78 eV where it is poorest in Mo. At saturation the heat on Ge2 is 0.18 eV, with chemical potentials, counted from the elements at 0 K, of −0.18 eV for Ga and −0.12 eV for Ge, in equilibrium with solid MoGa₂ from Alexandria. That heat depends on how stable solid MoGa₂ really is, for which only a predicted structure was used. The higher the heat at saturation, the less dissolves.", "With the Ga on Ge2, relaxing moves the nearest atoms: 4 Ge by 0.03 Å inwards; 4 Mo by 0.03 Å outwards. The Ga ends 0.02 Å off the site, and as nearest neighbours has 4 Ge at 2.51 to 2.65 Å and 4 Mo at 2.59 to 2.73 Å. By the cell's stress and the host's bulk modulus, each atom of Ga would hardly change the crystal's volume, by 0.0 Å³. This state has no moments, and no run started with one on the solute.", "On Ge1 the Ga would change the volume by +0.2 Å³, and has 5 Ge at 2.67 to 3.07 Å and 5 Mo at 2.68 to 2.90 Å. On Mo it would change the volume by +6.8 Å³, and has 9 Ge at 2.53 to 2.86 Å.", "No site between the atoms was calculated. Each cell was relaxed again after the Ga had been pushed 0.3 Å off its place, so that no symmetry could hold it. That gained no more than 0.02 eV. A lower form may still have been missed. Zero-point motion and the entropy of vibrations are left out."]}, "run_times": {"this_property": ["Choice of a supercell: 4 s on 16 vCPUs (Intel Xeon).", "r²SCAN single point (12 atoms, 864 k-points): 14 s on 16 vCPUs (AMD EPYC).", "r²SCAN single point, 8 runs: from 12 s (12 atoms, 864 k-points) to 2.4 min (48 atoms, 6×6×6 k-mesh) on 16 vCPUs (AMD EPYC), summing to 10 min.", "r²SCAN relaxation in a fixed cell, 9 runs (48 atoms, 3×3×3 k-mesh): from 35 s (4 steps) to 78 s (7 steps) on 16 vCPUs (AMD EPYC), summing to 7.8 min.", "Together these used 4.8 vCPU-hours.", "Its runs, timed or not, include those on the perfect crystal, but not any shared ones behind its elements' energies and its competing phases."]}}